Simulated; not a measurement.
{"formula": "K2PtF6", "space_group": "P-3m1", "property": "electronic permittivity and Born charges", "method": {"name": "HSE06 perturbation theory, with the ions held, on the structure from r²SCAN", "program": "dft", "known_error": "In our tests of HSE06 on 19 crystals without moments, the electronic permittivity was typically 2% from the measured one, and at worst 35% too low."}, "notes": ["The indices and the reflectance, at normal incidence, hold well below the gap and above the vibrations, and the polarisability is by Clausius and Mossotti's relation. A single permittivity is a mean over directions, and the single index and the reflectance follow from the mean electronic permittivity. The principal indices are listed lowest first, and the birefringence is their spread.", "Tensors have x along a and y in the plane of a and b, and a Born tensor is that of the atom at its site's listed position, with a row for each direction of the field.", "The structure's stability wasn't tested in HSE06.", "The values leave out spin–orbit coupling.", "The remaining notes are on the crystal's structure and ground state.", "In our tests on compounds of Rh, Ir, Pd, Pt or Au with oxygen or a halogen, the gap in r²SCAN was typically 30 to 50% narrower than HSE06's, which may itself be too wide.", "With spin–orbit coupling a gap in r²SCAN is usually too narrow, so it needn't be nearer the real one than the gap without."], "caution": "The crystal's structure or ground state is in some doubt; see the notes after the results.", "structure": {"cell": {"a": 5.771, "c": 4.57}, "sites": [["K", "2d", "1/3", "2/3", 0.284], ["Pt", "1a", 0, 0, 0], ["F", "6i", 0.1646, 0.8354, 0.7724]], "relaxed_in": "r²SCAN", "starting_structure": "a measured one from the Crystallography Open Database"}, "values": {"electronic_permittivity": 2.29, "refractive_index": 1.51, "principal_refractive_indices": [1.487, 1.527, 1.527], "birefringence": 0.04, "reflectance_below_the_gap": 0.042, "electronic_polarisability_Å3_per_formula_unit": 9.48, "electronic_permittivity_tensor": [[2.33, 0, 0], [0, 2.33, 0], [0, 0, 2.21]], "born_charges_e": [{"site": "K", "mean": 1.26, "tensor": [[1.29, 0, 0], [0, 1.29, 0], [0, 0, 1.22]]}, {"site": "Pt", "mean": 2.85, "tensor": [[2.98, 0, 0], [0, 2.98, 0], [0, 0, 2.6]]}, {"site": "F", "mean": -0.9, "tensor": [[-1.12, 0.34, 0.44], [0.34, -0.73, -0.26], [0.42, -0.25, -0.84]]}]}, "measured": ["The measured refractive index is 1.5, for light polarised along c, on a powder (Swanson et al., NBS Circular 539, 1956).", "The measured refractive index is 1.528, for light polarised in the basal plane, on a powder (Swanson et al., NBS Circular 539, 1956).", "An index that is measured with visible or near-infrared light lies above its long-wavelength limit, and the more so the nearer the light is to the gap.", "Measured: refractive index 1.532 (single crystal, middle principal value)."], "ground_state": {"method": "r²SCAN", "program": "dft", "energy_above_hull_meV_per_atom": 0, "magnetic_order": "none"}, "notes_on_the_results": {"notes": ["The remaining notes are on the crystal's structure and ground state.", "Only estimates put some other structures of this formula higher, so one may still be lower. They rest partly on a stored DFT result in the DFT code's r²SCAN+rVV10, shifted by a fit to the scale of the DFT code's r²SCAN, and partly on a structure that a learned potential relaxed, and DFT didn't."]}, "run_times": {"this_property": ["HSE06 single point (9 atoms, 36 k-points): 8 s on 16 vCPUs (AMD EPYC).", "HSE06 DFPT permittivity and Born charges with their ground state (9 atoms, 36 k-points, further k-points of its own for the field's response): 26 s on 16 vCPUs (AMD EPYC).", "Together these used 9.1 vCPU-minutes."]}}